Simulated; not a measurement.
{"formula": "Ag4SnF10", "space_group": "I4/m", "property": "relaxed structure and formation energy", "method": {"name": "r²SCAN", "program": "dft", "known_error": "On oxides and halides in our tests, it missed measured formation enthalpies by 0.07 eV per atom and volumes by 1% on average. Its competing phases and elements may have used any of our builds. Put on one zero, their energies agreed within 0.13 meV per atom in nine of ten, but about one magnetic run in fifty ended in another state."}, "notes": ["A learned potential took the relaxation's first steps, and DFT finished it. No distortion of lower symmetry was looked for, except any that an order of spins or orbitals brings, so the crystal may be unstable against one.", "The values with spin–orbit coupling rest on a further run, with no atom moved and the spins started along c. All the others leave it out.", "The hull is built from a list of measured and predicted phases of these elements, in the same method. Most of those were relaxed by a learned potential and then loosely by DFT, which in a few left the potential's cell as it was.", "In our tests the cohesive energies of 22 transition metals missed by 0.4 eV per atom on average, and a compound carries its elements' errors in proportion.", "The states at the Fermi level are averaged over about 0.1 eV.", "A label such as F1 counts that element's sites, in the structure's order.", "The formation energy is relative to fcc Ag, grey Sn and F₂ molecules.", "Our list of phases has no other structure of this formula, so none was compared.", "Without a U, r²SCAN can turn an insulating oxide or halide with moments into a metal.", "r²SCAN can give a metal moments that are too large, or that the real one lacks, and can choose the wrong order."], "caution": "Some of these results are doubtful; see the notes after them.", "structure": {"cell": {"a": 8.589, "c": 5.395}, "sites": [["Ag", "8h", 0.1978, 0.4134, 0], ["Sn", "2a", 0, 0, 0], ["F", "4d", 0, 0.5, 0.25], ["F", "16i", 0.1147, 0.1645, 0.2258]], "relaxed_in": "r²SCAN", "before_relaxation": {"source": "a calculated one from the Alexandria database", "space_group": "I4/m", "cell": {"a": 8.759, "c": 5.508}, "sites": [["Ag", "8h", 0.1979, 0.4144, 0], ["Sn", "2a", 0, 0, 0], ["F", "4d", 0, 0.5, 0.25], ["F", "16i", 0.1171, 0.1625, 0.2252]]}}, "values": {"formation_energy_eV_per_atom": -1.703, "energy_above_hull_meV_per_atom": 69, "cohesive_energy_eV_per_atom": 3.27, "band_gap_eV": 0.0, "states_at_fermi_level_per_eV_per_atom": 0.39, "unenhanced_sommerfeld_coefficient_mJ_per_K2_per_mol_of_atoms": 0.91, "density_g_per_cm3": 6.18, "volume_Å3_per_atom": 13.27, "magnetic_order": "ferromagnetic", "kind_of_order_is_decided_in_this_method": false, "net_moment_μB_per_formula_unit": 2.0, "formation_energy_with_spin_orbit_eV_per_atom": -1.703, "band_gap_with_spin_orbit_eV": 0.0, "states_at_fermi_level_with_spin_orbit_per_eV_per_atom": 0.39, "dimensions_of_bonding": 3, "is_polar": false, "nearest_neighbours_Å": {"Sn–F": 2.11, "Ag–F": 2.29}, "neighbours": {"Ag": "8 F (4 at 2.29 and 4 at 2.56 Å) [distorted AgF₈ cube]", "Sn": "8 F at 2.11 Å [SnF₈ cube]", "F1": "4 Ag at 2.29 Å", "F2": "1 Sn at 2.11 Å and 3 Ag (1 at 2.29 and 2 at 2.56 Å)"}, "shortest_distances_of_other_pairs_Å": {"Ag–Ag": 3.71, "Ag–Sn": 3.82}, "lowest_mixture_of_other_formulas": [{"formula": "Ag2SnF6", "space_group": "C2/m", "share_of_atoms": 0.6, "formation_energy_eV_per_atom": -2.068, "structure_is_from": "our own calculations"}, {"formula": "AgF2", "space_group": "Pbca", "share_of_atoms": 0.4, "formation_energy_eV_per_atom": -1.328, "structure_is_from": "the Materials Project"}], "energy_above_that_mixture_meV_per_atom": 69}, "notes_on_the_results": {"notes": ["Through its 8 F, Ag shares edges with 9 Ag and 3 Sn. Through its 8 F, Sn shares edges with 12 Ag.", "The magnetic order is undecided, since the lowest states are too close to rank with confidence.", "Its Fermi level lies about 0.2 eV below a gap of about 1.6 eV, with 2 holes between them for every 15 atoms."]}, "run_times": {"relaxation_and_ground_state": ["The learned potential PET-MAD, first guess at the structure, which DFT may not use (15 atoms): 12 s on 4 vCPUs (Intel Xeon).", "r²SCAN single point, 3 runs (15 atoms): from 11 s (45 k-points, spin-polarised) to 17 s (160 k-points, spin-polarised, light settings) on 4 vCPUs (AMD EPYC), summing to 40 s.", "r²SCAN single point, 10 runs (spin-polarised): from 8 s (15 atoms, 192 k-points, light settings) to 46 s (60 atoms, 48 k-points, light settings) on 16 vCPUs (AMD EPYC), summing to 2.9 min.", "r²SCAN relaxation (15 atoms, 180 k-points, spin-polarised, 6 steps): 17 s on 16 vCPUs (AMD EPYC).", "r²SCAN single point with band energies, 2 runs (15 atoms, 500 k-points, spin-polarised): 16 s (bands at 13 k-points) and 27 s (bands at 191 k-points) on 16 vCPUs (AMD EPYC).", "r²SCAN single point with density of states (15 atoms, 6×6×6 k-mesh, 12×12×12 k-mesh for the density of states, spin-polarised): 17 s on 16 vCPUs (AMD EPYC).", "r²SCAN+SOC single point with density of states (15 atoms, 6×6×6 k-mesh, 12×12×12 k-mesh for the density of states): 71 s on 16 vCPUs (AMD EPYC).", "Together these used 89 vCPU-minutes."]}}